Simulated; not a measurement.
{"formula": "C12H26Cl4N2O2Pt", "space_group": "P-1", "property": "relaxed structure and formation energy", "method": {"name": "r²SCAN+rVV10", "program": "dft", "known_error": "On molecular and organic crystals with hydrogen in our tests, none with a Hubbard U, it put 14 formation energies 0.1 eV per atom below their measured enthalpies, and made volumes 5% too small, on average. Its competing phases and elements may have used any of our builds. Put on one zero, their energies agreed within 0.13 meV per atom in nine of ten, but about one magnetic run in fifty ended in another state."}, "notes": ["The values with spin–orbit coupling rest on a further run, with no atom moved. All the others leave it out.", "The hull is built from a list of measured and predicted phases of these elements, in the same method. Most of those were relaxed by a learned potential and then loosely by DFT, which in a few left the potential's cell as it was.", "In our tests the cohesive energies of 22 transition metals missed by 0.4 eV per atom on average, and a compound carries its elements' errors in proportion.", "The formation energy leaves out zero-point energy, which matters with so much hydrogen, and in our tests those of compounds rich in N–H bonds lay 0.06 to 0.19 eV per atom below their measured enthalpies.", "The cohesive energy is relative to free atoms, and not to free molecules.", "An organic compound can lie far above the hull and still keep, since its bonds change only over high barriers.", "The groups are judged by their atoms' distances, and leave out bonds to metals.", "A label such as H1 counts that element's sites, in the structure's order.", "The formation energy is relative to N₂ molecules, H₂ molecules, fcc Pt, graphite, O₂ molecules and Cl₂ molecules.", "Our list of phases has no other structure of this formula, so none was compared.", "In a crystal of molecules, the gap in r²SCAN+rVV10 was typically 35 to 45% narrower than by G₀W₀ in our tests."], "caution": "Some of these results are doubtful; see the notes after them.", "structure": {"cell": {"a": 6.228, "b": 8.05, "c": 10.455, "alpha": 91.18, "beta": 106.13, "gamma": 107.02}, "sites": [["N", "2i", 0.1661, 0.1004, 0.8652], ["H", "2i", 0.0508, 0.3382, 0.4538], ["H", "2i", 0.1525, 0.1675, 0.2872], ["H", "2i", 0.1318, 0.0594, 0.4303], ["H", "2i", 0.2132, 0.8337, 0.5657], ["H", "2i", 0.171, 0.7168, 0.7026], ["H", "2i", 0.196, 0.5555, 0.2902], ["H", "2i", 0.2537, 0.4334, 0.8014], ["H", "2i", 0.3014, 0.209, 0.9102], ["H", "2i", 0.3109, 0.4829, 0.6476], ["H", "2i", 0.2838, 0.7843, 0.3358], ["H", "2i", 0.4287, 0.6523, 0.439], ["H", "2i", 0.4331, 0.7242, 0.1548], ["H", "2i", 0.5315, 0.5725, 0.8008], ["Pt", "1a", 0, 0, 0], ["C", "2i", 0.0319, 0.1039, 0.3418], ["C", "2i", 0.0834, 0.7697, 0.6154], ["C", "2i", 0.1466, 0.0544, 0.7426], ["C", "2i", 0.3877, 0.4562, 0.7493], ["C", "2i", 0.3462, 0.6711, 0.3357], ["C", "2i", 0.4823, 0.304, 0.7451], ["O", "2i", 0.2879, 0.1459, 0.678], ["Cl", "2i", 0.011, 0.7168, 0.9563], ["Cl", "2i", 0.3765, 0.0677, 0.1492]], "relaxed_in": "r²SCAN+rVV10", "before_relaxation": {"source": "a measured one from the Crystallography Open Database", "space_group": "P-1", "cell": {"a": 6.325, "b": 8.18, "c": 10.729, "alpha": 98.42, "beta": 104.79, "gamma": 104.13}, "sites": [["N", "2i", 0.1622, 0.0863, 0.872], ["H", "2i", 0.03, 0.347, 0.451], ["H", "2i", 0.107, 0.163, 0.296], ["H", "2i", 0.125, 0.087, 0.407], ["H", "2i", 0.158, 0.804, 0.549], ["H", "2i", 0.17, 0.721, 0.673], ["H", "2i", 0.25, 0.588, 0.287], ["H", "2i", 0.253, 0.41, 0.836], ["H", "2i", 0.268, 0.175, 0.913], ["H", "2i", 0.281, 0.448, 0.706], ["H", "2i", 0.338, 0.787, 0.341], ["H", "2i", 0.465, 0.69, 0.411], ["H", "2i", 0.476, 0.729, 0.162], ["H", "2i", 0.478, 0.534, 0.83], ["Pt", "1a", 0, 0, 0], ["C", "2i", 0.0274, 0.1203, 0.3417], ["C", "2i", 0.0841, 0.7581, 0.6002], ["C", "2i", 0.1426, 0.0384, 0.7503], ["C", "2i", 0.367, 0.4334, 0.7843], ["C", "2i", 0.3789, 0.6961, 0.3203], ["C", "2i", 0.4618, 0.2837, 0.7624], ["O", "2i", 0.2754, 0.1259, 0.6905], ["Cl", "2i", 0.0252, 0.7215, 0.9474], ["Cl", "2i", 0.3639, 0.0796, 0.1483]]}}, "values": {"formation_energy_eV_per_atom": -0.328, "energy_above_hull_meV_per_atom": 141, "cohesive_energy_eV_per_atom": 4.16, "band_gap_eV": 2.48, "gap_is_direct": true, "least_direct_gap_eV": 2.48, "density_g_per_cm3": 1.97, "volume_Å3_per_atom": 10.18, "magnetic_order": "none", "formation_energy_with_spin_orbit_eV_per_atom": -0.329, "band_gap_with_spin_orbit_eV": 2.42, "least_direct_gap_with_spin_orbit_eV": 2.42, "covalent_groups_of_non_metals_per_formula_unit": {"C6H13NO": 2}, "dimensions_of_bonding": 0, "is_polar": false, "nearest_neighbours_Å": {"N–H": 1.01, "H–C": 1.09, "N–C": 1.29, "C–O": 1.32, "N–Pt": 2.02, "Pt–Cl": 2.33}, "neighbours": {"N": "1 H at 1.01 Å, 1 C at 1.29 Å and 1 Pt at 2.02 Å (C–N–Pt 135°)", "H1, H2, H3, H4, H5, H6, H7, H9, H10, H11, H12 and H13": "1 C at 1.09 Å", "H8": "1 N at 1.01 Å", "Pt": "2 N at 2.02 Å (180° apart) and 4 Cl (2 at 2.33 and 2 at 2.34 Å) [PtN₂Cl₄ octahedron, angles 85 to 95°]", "C1": "2 H at 1.09 Å (108° apart) and 2 C at 1.49 and 1.53 Å (C–C–C 112°)", "C2, C4 and C5": "3 H at 1.09 Å and 1 C at 1.51 to 1.53 Å", "C3": "1 N at 1.29 Å, 1 O at 1.32 Å (N–C–O 122°) and 1 C at 1.49 Å", "C6": "1 H at 1.09 Å, 1 O at 1.47 Å and 2 C at 1.51 Å", "O": "2 C at 1.32 and 1.47 Å (121° apart)", "Cl1 and Cl2": "1 Pt at 2.33 to 2.34 Å"}, "lowest_mixture_of_other_formulas": [{"formula": "CH4", "space_group": "I-43m", "share_of_atoms": 0.319, "formation_energy_eV_per_atom": -0.258, "structure_is_from": "the Materials Project"}, {"formula": "NH4Cl", "space_group": "P-43m", "share_of_atoms": 0.255, "formation_energy_eV_per_atom": -0.706, "structure_is_from": "the Materials Project"}, {"formula": "(H3O)Cl", "space_group": "R3m", "share_of_atoms": 0.213, "formation_energy_eV_per_atom": -0.969, "structure_is_from": "the Materials Project"}, {"formula": "C", "share_of_atoms": 0.192}, {"formula": "Pt", "share_of_atoms": 0.021}], "energy_above_that_mixture_meV_per_atom": 141}, "measured": ["The calculation began from the structure of COD 4317862 (Inorganic Chemistry, 2002, doi:10.1021/ic011025h).", "Measured: volume 10.80 Å³/atom (293 K, diffraction)."], "notes_on_the_results": {"notes": ["DFT reaches this structure both by itself and after a learned potential has taken the relaxation's first steps. No distortion of lower symmetry was looked for, except any that an order of spins or orbitals brings, so the crystal may be unstable against one.", "The crystal's relaxation moved far from the starting structure.", "Its volume ends 6% smaller than in the measured structure from which it began. The calculation leaves out thermal and zero-point expansion.", "The strongest bonds, judged by their lengths, form separate PtC₁₂O₂N₂H₂₆Cl₄ groups, and the shortest contact between those is H–H at 2.25 Å. Between atoms other than H it is O–Cl at 3.27 Å.", "No moments survive from a start with parallel spins.", "The band gap is direct, at the zone-boundary point k = (0.5, 0, −0.5). The valence bands are as high at the zone-boundary point k = (−0.5, 0.5, 0.5), to within 0.01 eV. The conduction bands are as low at the zone-boundary point k = (0.5, 0, 0), to within 0.01 eV. Here k is in the reciprocal axes of the conventional cell."]}, "run_times": {"relaxation_and_ground_state": ["The learned potential PET-MAD, first guess at the structure, which DFT may not use (47 atoms): 34 s on 4 vCPUs (AMD EPYC).", "r²SCAN+rVV10 single point, 3 runs (47 atoms): from 6 s (16 k-points) to 15 s (24 k-points, spin-polarised) on 16 vCPUs (AMD EPYC), summing to 35 s.", "r²SCAN+rVV10 relaxation, 5 runs (47 atoms): from 10 s (24 k-points, 2 steps) to 45 s (24 k-points, 16 steps) on 16 vCPUs (AMD EPYC), summing to 1.9 min.", "r²SCAN+rVV10 single point with band energies, 3 runs (47 atoms, 24 k-points): from 13 s (bands at 59 k-points) to 15 s (bands at 117 k-points) on 16 vCPUs (AMD EPYC), summing to 42 s.", "r²SCAN+rVV10+SOC single point with band energies (47 atoms, 16 k-points, bands at 11 k-points): 21 s on 16 vCPUs (AMD EPYC).", "Together these used 59 vCPU-minutes."]}}